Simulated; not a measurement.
{"fragment": "HCN", "formula": "CHN", "face": "Ni₂Al₃(10-11)", "about": "Part of a network of reactions for the thermal atomic layer deposition of Ni2Al3 on itself. The slab was cut from the crystal at rev-vdW-DF2's lattice (a = 4.023, c = 4.895 Å), and is 8.5 Å thick, with its lowest 56% of atoms held and Al outermost. In rev-vdW-DF2 it had the lowest surface energy of 27 endings of 9 low-index faces that aren't polar, each in its smallest cell, at chemical potentials midway between those of the film's equilibria with its two neighbouring solids. In rev-vdW-DF2's tests of this slab with Cl, CO and an adatom, a finer k-mesh than the energies' moved an energy of adsorption by up to 0.01 eV (0.9%), a wider cell (where the site was the same) by 0.01 eV (0.9%), and more held layers by 0.04 eV (2.9%), where the percentages are of those energies' mean size.", "method": "Plane-wave PAW DFT. rev-vdW-DF2 made the structures and vibrations, from starts that learned potentials proposed, and r²SCAN+rVV10, optB88-vdW and RPBE are single points on those structures. optB88-vdW is close kin to rev-vdW-DF2, so their agreement shows little, and RPBE has no dispersion, so it binds large fragments too weakly. A star marks what is adsorbed. Each fragment is alone in its cell on a clean face, where a film that grows is crowded and rough. Energies are electronic, with no zero-point energy unless they say so. The slab is Al60Ni30, with its lowest 50 atoms held, in a cell of 1.21 nm² by 25 Å, with a dipole correction. Its k-mesh is 2×2 shifted for structures and 3×3 for energies, which are extrapolated from a Gaussian smearing of 0.2 eV. Each energy had a search for lower electronic states. rev-vdW-DF2's also tested for a magnet, and the other methods have spin only where it found one. Free molecules and solids were relaxed in rev-vdW-DF2 too, in cells and meshes of their own, and each method has one cutoff for them and the slab. Atoms count as bonded within 1.22 times the sum of their covalent radii plus 0.1 Å, and hollows of different stacking aren't told apart. Wavenumbers are with the slab held still, so by the reduced mass the stretch of a bond to one of its atoms is too low, by up to about half where that atom is much the lighter.", "search": "The learned potential PET-MAD relaxed 40 starts, which were made by docking it at random sites. It then tried 16 changes to the lowest. Another learned potential relaxed 96 more starts. DFT relaxed 2 of the proposed structures.", "known_errors": ["Against 9 binding energies of H, O and small molecules on Ru, Rh and Ir, derived from measurements, the mean absolute error was 0.33 eV (29% of the mean size) in rev-vdW-DF2, 0.49 (43%) in r²SCAN+rVV10, 0.33 (29%) in optB88-vdW and 0.29 (25%) in RPBE. In rev-vdW-DF2, all of them were too strong. RPBE's error is mostly that of NH₃ and two alkanes, which it binds too weakly or not at all. In rev-vdW-DF2, 7 differences between them of over 0.2 eV (0.61 on average) were 25% off, and 100% had the right sign. So rev-vdW-DF2 missed our pass mark (0.2 eV and 25%, with differences under 50% off and 85% right in sign). Trends between faces are barely tested. No measured case had a halogen, a precursor or a large ligand, or was on Mo or a compound.", "A random 75 early fragments were searched again, about three times as hard and from another seed. In rev-vdW-DF2 that found a state over 0.1 eV lower (3% of a mean formation energy) in 6 of them, by at most 0.8 eV. The larger ones among them had had about 50 to 65 starts on PET-MAD, where later ones have 112."], "adsorption_energy_eV": {"reaction": "HCN(g) → HCN*", "rev-vdW-DF2": -2.47, "r²SCAN+rVV10": -2.66, "optB88-vdW": -2.54, "RPBE": -1.73, "range": "0.93 eV, 40% of their mean size (0.19 eV without RPBE)", "signs": "agree"}, "formation_energy_eV": {"reaction": "CH4(g) + NH3(g) → HCN* + 3 H2(g)", "rev-vdW-DF2": 0.74, "r²SCAN+rVV10": 0.92, "optB88-vdW": 0.56, "RPBE": 1.47, "range": "0.91 eV, 99% of their mean size (0.36 eV without RPBE)", "signs": "agree"}, "desorption": {"about": "Whole, by detailed balance with an ideal gas, assuming that every collision sticks with no barrier, on 15 sites a nm². It may react sooner. The adsorbate's atoms vibrate harmonically on a rigid slab, with imaginary modes and those under 50 cm⁻¹ raised to that, which understates the entropy of what is loosely bound.", "°C": [200, 300, 400], "rev-vdW-DF2_zero_point_change_on_adsorbing_eV": 0.06, "free_energy_of_adsorption_at_10_Pa_eV": {"rev-vdW-DF2": [-1.2, -0.94, -0.68], "r²SCAN+rVV10": [-1.4, -1.13, -0.87], "optB88-vdW": [-1.27, -1.01, -0.75], "RPBE": [-0.47, -0.2, 0.06]}, "log10_rate_constant_per_s": {"rev-vdW-DF2": [-8.6, -4.1, -0.9], "r²SCAN+rVV10": [-10.7, -5.8, -2.4], "optB88-vdW": [-9.4, -4.7, -1.5], "RPBE": [-0.8, 2.4, 4.5], "range": [9.9, 8.2, 6.9], "range_without_RPBE": [2.1, 1.7, 1.5]}}, "in_rev-vdW-DF2": {"bonded": "C to 2 Al; N to 2 Al", "bonds_to_the_slab_Å": {"C1–Al(s)": [2.0, 2.04], "N3–Al(s)": [1.83, 1.85]}, "own_bonds_Å": {"C1–H2": 1.1, "C1–N3": 1.46}, "bader_charge_e": -2.7, "bader_charges_e": {"C1": -0.93, "H2": 0.01, "N3": -1.78}, "work_function_eV": {"clean": 3.87, "with_it": 4.05}, "largest_move_of_a_slab_atom_Å": 0.36, "wavenumbers_cm-1": "245 433 448 502 583 654 948 1126 2908", "poses_and_their_eV_above_it_on_the_structures_mesh": [["C to 2 Al; N to 2 Al", 0.0], ["C to 2 Al; N to 2 Al and 1 Ni", 0.85]], "structure_Å": "C1 0.00 0.00 1.33; H2 0.31 0.00 2.39; N3 -1.40 -0.33 1.09; Al(s) 1.13 -1.17 0.11; Al(s) 0.43 1.55 0.15; Al(s) -2.42 0.82 0.05; Al(s) -1.72 -1.81 0.05"}, "run_times": ["a search for a fragment's poses with the learned potential PET-MAD (93 atoms): 152 s on 16 vCPUs (Intel Xeon).", "relaxations with a learned potential, and not DFT (93 atoms): 15 s on one shared H100.", "rev-vdW-DF2 relaxation of a slab, 3 runs (90 to 93 atoms): 31 to 92 s each on 16 vCPUs (AMD EPYC, Intel Xeon).", "rev-vdW-DF2 single point on a slab, with a search for lower electronic states, 3 runs (90 to 93 atoms): 43 to 683 s each on 16 vCPUs (Intel Xeon).", "r²SCAN+rVV10 single point on a slab, with a search for lower electronic states, 2 runs (90 to 93 atoms): 135 to 181 s each on 16 vCPUs (AMD EPYC, Intel Xeon).", "optB88-vdW single point on a slab, with a search for lower electronic states, 2 runs (90 to 93 atoms): 32 to 99 s each on 16 vCPUs (AMD EPYC, Intel Xeon).", "RPBE single point on a slab, with a search for lower electronic states, 2 runs (90 to 93 atoms): 42 to 49 s each on 16 vCPUs (AMD EPYC, Intel Xeon).", "rev-vdW-DF2 force constants of an adsorbate by finite differences in the DFT code (93 atoms): 213 s on 16 vCPUs (AMD EPYC)."]}